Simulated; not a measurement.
{"formula": "MgCrF6", "space_group": "P312", "property": "effective masses", "method": {"name": "r²SCAN+U without spin–orbit coupling or phonons, as the bare bands' conductivity masses, averaged over each edge's carriers at 300 K", "program": "The DFT code and BoltzTraP2 26.3.1"}, "notes": ["A carrier's mass is the harmonic mean over directions.", "The distance to the next band is the least at one k-point, among the states within 0.1 eV of the edge.", "The moments are held in their order, which a real crystal may have lost at 300 K. Another order, even of nearly the same energy, can halve or double a heavy mass.", "Values are capped at 50 mₑ. A heavier mass is only rough, and the interpolation's noise can make it far too light.", "These masses can depend strongly on the U, and with the same U two codes differed by a quarter in one of our tests. Real carriers in such a crystal may hop as small polarons, which are left out.", "The remaining notes are on the crystal's structure and ground state.", "In our tests on five chlorides and bromides, the gap in r²SCAN with a U was up to 1.5 eV too narrow. We have tested no fluoride, whose gap may be several eV too narrow.", "r²SCAN+U can choose the wrong magnetic order, or give one to a crystal that really has none."], "caution": "Some of these results are doubtful; see the notes after them.", "values": {"electron_mass_mₑ": 19, "electron_masses_by_direction_mₑ": {"in the ab plane": 14, "along c": "over 50"}, "electron_density_of_states_mass_mₑ": 10, "effective_density_of_conduction_states_at_300_K_per_cm3": 8.3e+20, "distance_to_the_next_conduction_band_of_its_spin_eV": 1.54, "hole_mass_mₑ": 11, "hole_masses_by_direction_mₑ": {"in the ab plane": 7.6, "along c": "over 50"}, "hole_density_of_states_mass_mₑ": 19, "effective_density_of_valence_states_at_300_K_per_cm3": 2.1e+21, "distance_to_the_next_valence_band_of_its_spin_eV": 0.06}, "structure": {"cell": {"a": 4.783, "c": 4.504}, "sites": [["Mg", "1a", 0, 0, 0], ["Cr", "1d", "1/3", "2/3", 0.5], ["F", "6l", 0.0294, 0.352, 0.2614]], "relaxed_in": "r²SCAN+U (U = 1 eV on Cr)", "starting_structure": "a calculated one from the Alexandria database"}, "ground_state": {"method": "r²SCAN+U", "program": "dft", "energy_above_hull_meV_per_atom": 21, "magnetic_order": "antiferromagnetic", "kind_of_order_is_decided_in_this_method": false}, "notes_on_the_results": {"notes": ["Electrons: 13.6 mₑ in the ab plane and 74 along c, with a harmonic mean of 18.7. Their density-of-states mass, with all bands and valleys, is 10.3 mₑ. At the edge's own wavevector, the next band of its spin lies 1.60 eV higher. Among the states within 0.1 eV of the edge, that vertical distance falls to about 1.54 eV.", "Holes: 7.57 mₑ in the ab plane and 9500 along c, with a harmonic mean of 11.3. Their density-of-states mass, with all bands and valleys, is 19.2 mₑ. At the edge's own wavevector, the next band of its spin lies 0.32 eV lower. Among the states within 0.1 eV of the edge, that vertical distance falls to about 0.06 eV.", "The gap of these bands, 1.06 eV, is well under HSE06's, 3.14, but HSE06 can overstate the gaps of such compounds, so either may be the nearer.", "The magnetic cell is twice as large as the crystal's primitive cell. That folds the bands, so the next band can be the same one, brought from another wavevector.", "The remaining notes are on the crystal's structure and ground state.", "The crystal lies 21 meV per atom above another structure of this formula, a measured one (COD 1525281) in space group R-3.", "The magnetic order is undecided, since the lowest states are too close to rank with confidence.", "The gap depends on the order: in r²SCAN+U and on the same k-points, another state, with a net moment of 2.0 μB per formula unit, has a gap that is 0.18 eV narrower."], "on_the_method": {"known_error": "We have no test on magnets or on bands as narrow as its electrons' and holes', whose masses depend strongly on the functional and the U, and whose real carriers often hop as small polarons."}}, "run_times": {"this_property": ["r²SCAN+U single point with band energies, 5 runs (16 atoms, 256 k-points, spin-polarised): from 12 s (bands at 1 k-point) to 62 s (bands at 320 k-points) on 16 vCPUs, summing to 3.0 min.", "BoltzTraP2, band interpolation and Boltzmann transport (16 atoms, 6 bands, 100 irreducible k-points): 6 s on 4 vCPUs (AMD EPYC).", "Together these used 49 vCPU-minutes."]}}